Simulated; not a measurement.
{"formula": "MgHfCo4", "space_group": "F-43m", "property": "phonon-limited electrical resistivity", "method": {"name": "An attempt at harmonic phonons and their coupling to each spin's electrons by linear response in PBEsol, without spin–orbit coupling, and then at the Boltzmann equation with the spins held as they came out, whose result our own script scales to the converged plasma energies", "program": "dft"}, "notes": ["Magnons and disorder of the spins are left out. They add to the resistivity and mix the two spins' currents, the more so the nearer the ordering temperature is, which isn't calculated here.", "These numbers are for spins that are held in order, which can itself make directions differ. If the real crystal orders only below 300 K, or not at all, then at 300 K its current isn't polarised, and any disordered moments may scatter more than the phonons do.", "It's in PBEsol since we don't run r²SCAN's linear response on magnets.", "The remaining notes are on the crystal's structure and ground state.", "r²SCAN puts the magnetic metals Cr, Fe and Co too low in energy beside many of their compounds, so one that has been made can seem unstable, most of all where that element is among its competing phases.", "r²SCAN can give a metal moments that are too large, or that the real one lacks, and can choose the wrong order."], "caution": "Some of these results are doubtful; see the notes after them.", "values": {"resistivity_300K_microohm_cm": null}, "structure": {"cell": {"a": 6.836}, "sites": [["Mg", "4a", 0, 0, 0], ["Hf", "4c", 0.25, 0.25, 0.25], ["Co", "16e", 0.6245, 0.6245, 0.6245]], "relaxed_in": "r²SCAN", "starting_structure": "a calculated one from the Open Quantum Materials Database"}, "ground_state": {"method": "r²SCAN", "program": "dft", "energy_above_hull_meV_per_atom": 10, "magnetic_order": "ferromagnetic"}, "notes_on_the_results": {"notes": ["No value is given. PBEsol loses or turns 46% of its moments, so the response would be of another state than the ground state's. Either state may be the real one.", "The run's numbers follow all the same. They may be far off.", "The DFT code relaxed the crystal again in PBEsol, starting from the ground state's magnetic order, where its volume is 4.8% smaller. The moments within its atoms' spheres are 47% below the ground state's, and its net moment is 3.09 μB per formula unit, against the ground state's 5.39. Linear response gave its harmonic phonons and their coupling to each spin's electrons, on a mesh that stands for a supercell 12 Å wide.", "With the spins held as they came out, the Boltzmann equation gives a perfect crystal 23.0 μΩ cm from phonons at 300 K. The mean free path, weighted by the current, is 7.48 nm.", "Carriers, in PBEsol: those of the majority spin have a plasma energy of 2.91 eV and 0.31 states per eV per atom, with λ = 0.19 and λ_tr = 0.21. Those of the minority have a plasma energy of 1.77 eV and 0.66 states per eV per atom, with λ = 0.35 and λ_tr = 0.40. λ_tr counts each collision by how much it turns the current.", "By Ziman's formula, each spin's conductivity goes as its plasma energy squared over λ_tr. If only phonons scatter, and no collision flips a spin, the current's spin polarisation is then +67%.", "By Drude's formula, the resistivity is scaled from the plasma energies on the Fermi surface's mesh to the converged ones. On half as many points along each axis of that mesh, it differs by 2%. For any spin that carries much of the current, the full mesh's density of states is within 3% of the converged one. The phonons' own mesh wasn't refined. At q = (0.5, 0.5, 0.5) in the reciprocal axes of the cell that is given, where a distortion would double the primitive cell, the phonons are merely interpolated, so an instability there could be missed."], "on_the_method": {"known_error": "It leaves out magnons and disorder of the spins, and in our tests it gave 0.24 to 0.79 times the measured resistivities of seven magnets that are ordered at 300 K, and Fe's current a polarisation of 21%, against 77% measured in a film (arXiv:2412.20531). Those runs had passed the checks that this one failed."}}, "run_times": {"this_property": ["PBEsol single point, 2 runs (6 atoms, spin-polarised): 8 s (5×5×5 k-mesh) and 20 s (11×11×11 k-mesh) on 4 vCPUs (Intel Xeon).", "PBEsol relaxation (6 atoms, 8×8×8 k-mesh, spin-polarised, 6 steps): 26 s on 4 vCPUs (Intel Xeon).", "PBEsol DFPT electron–phonon coupling with its ground state and Boltzmann resistivity (6 atoms, 432 k-points, 16-point q-mesh, 16,000-point fine k- and q-mesh, spin-polarised): 56 min on 16 vCPUs (Intel Xeon).", "Together these used 15 vCPU-hours."]}}